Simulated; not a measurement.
{"fragment": "MoF2", "formula": "MoF2", "face": "tetragonal MoSi₂(110)", "about": "Part of a network of reactions for the thermal atomic layer deposition of MoSi2 on itself. The slab was cut from the crystal at rev-vdW-DF2's lattice (a = 3.215, c = 7.867 Å), and is 6.8 Å thick, with its lowest 50% of atoms held and Mo and Si outermost. In rev-vdW-DF2 its surface energy is 8% above that of the lowest face that was tried, (112), at chemical potentials midway between those of the film's equilibria with its two neighbouring solids. In rev-vdW-DF2's tests of this slab with Cl, CO and an adatom, a finer k-mesh than the energies' moved an energy of adsorption by up to 0.005 eV (0.2%), a wider cell (where the site was the same) by 0.007 eV (0.3%), and more held layers by 0.04 eV (2.1%), where the percentages are of those energies' mean size. The film is taken to be this form of the crystal, though it may grow in another, or be amorphous.", "method": "Plane-wave PAW DFT. rev-vdW-DF2 made the structures and vibrations, from starts that learned potentials proposed, and r²SCAN+rVV10, optB88-vdW and RPBE are single points on those structures. optB88-vdW is close kin to rev-vdW-DF2, so their agreement shows little, and RPBE has no dispersion, so it binds large fragments too weakly. A star marks what is adsorbed. Each fragment is alone in its cell on a clean face, where a film that grows is crowded and rough. Energies are electronic, with no zero-point energy unless they say so. The slab is Mo28Si56, with its lowest 42 atoms held, in a cell of 1.25 nm² by 22.5 Å, with a dipole correction. Its k-mesh is 2×2 shifted for structures and 3×3 for energies, which are extrapolated from a Gaussian smearing of 0.2 eV. Each energy had a search for lower electronic states. rev-vdW-DF2's also tested for a magnet, and the other methods have spin only where it found one. Free molecules and solids were relaxed in rev-vdW-DF2 too, in cells and meshes of their own, and each method has one cutoff for them and the slab. Atoms count as bonded within 1.22 times the sum of their covalent radii plus 0.1 Å, and hollows of different stacking aren't told apart. Wavenumbers are with the slab held still, so by the reduced mass the stretch of a bond to one of its atoms is too low, by up to about half where that atom is much the lighter.", "search": "The learned potential PET-MAD relaxed 112 starts, which were made by docking it at random sites. It then tried 64 changes to the lowest. Another learned potential relaxed 144 more starts. DFT relaxed 3 of the proposed structures.", "known_errors": ["Against 9 binding energies of H, O and small molecules on Ru, Rh and Ir, derived from measurements, the mean absolute error was 0.33 eV (29% of the mean size) in rev-vdW-DF2, 0.49 (43%) in r²SCAN+rVV10, 0.33 (29%) in optB88-vdW and 0.29 (25%) in RPBE. In rev-vdW-DF2, all of them were too strong. RPBE's error is mostly that of NH₃ and two alkanes, which it binds too weakly or not at all. In rev-vdW-DF2, 7 differences between them of over 0.2 eV (0.61 on average) were 25% off, and 100% had the right sign. So rev-vdW-DF2 missed our pass mark (0.2 eV and 25%, with differences under 50% off and 85% right in sign). Trends between faces are barely tested. No measured case had a halogen, a precursor or a large ligand, or was on Mo or a compound.", "In all 26 whole reactions that were checked against tabulated enthalpies (of metal halides, carbonyls and RuO₄), all four methods put the way from the gaseous precursor to the film too far uphill, by a mean 1.6 to 1.9 eV a molecule (47% to 57% of the mean size). Their spread doesn't show this error, and how it's shared among the steps is unknown.", "A random 75 early fragments were searched again, about three times as hard and from another seed. In rev-vdW-DF2 that found a state over 0.1 eV lower (3% of a mean formation energy) in 6 of them, by at most 0.8 eV. The larger ones among them had had about 50 to 65 starts on PET-MAD, where later ones have 112."], "first_starts_that_became_something_else_on_PET-MAD": {"MoF* + F*": 7}, "formation_energy_eV": {"reaction": "Mo(solid) + 2 HF(g) → MoF2* + H2(g)", "rev-vdW-DF2": -1.33, "r²SCAN+rVV10": -1.6, "optB88-vdW": -1.57, "RPBE": -0.83, "range": "0.77 eV, 58% of their mean size (0.27 eV without RPBE)", "signs": "agree"}, "in_rev-vdW-DF2": {"bonded": "Mo to 2 Mo and 2 Si; F to 1 Mo (×2)", "bonds_to_the_slab_Å": {"Mo1–Si(s)": [2.34, 2.34], "Mo1–Mo(s)": [2.87, 2.88], "F2–Mo(s)": [2.25], "F3–Mo(s)": [2.25]}, "own_bonds_Å": {"Mo1–F2": 1.99, "Mo1–F3": 1.99}, "bader_charge_e": -0.81, "bader_charges_e": {"Mo1": 0.58, "F2": -0.69, "F3": -0.69}, "work_function_eV": {"clean": 4.45, "with_it": 4.39}, "d_band_centre_of_the_bonded_atoms_when_clean_eV": -0.11, "largest_move_of_a_slab_atom_Å": 0.21, "wavenumbers_cm-1": "64 98 119 180 216 224 266 464 510", "poses_and_their_eV_above_it_on_the_structures_mesh": [["Mo to 2 Mo and 2 Si; F to 1 Mo (×2)", 0.0], ["Mo to 1 Mo and 2 Si", 0.27]], "structure_Å": "Mo1 0.00 0.00 1.78; F2 1.52 -1.22 2.21; F3 -1.52 1.22 2.21; Si(s) -0.99 -1.18 0.02; Si(s) 0.98 1.18 0.03; Mo(s) -1.68 1.49 -0.02; Mo(s) 1.67 -1.48 -0.01"}, "run_times": ["a search for a fragment's poses with the learned potential PET-MAD (87 atoms): 484 s on 16 vCPUs (AMD EPYC).", "relaxations with a learned potential, and not DFT (87 atoms): 22 s on one shared H100.", "rev-vdW-DF2 relaxation of a slab, 4 runs (84 to 87 atoms): 23 to 187 s each on 16 vCPUs (AMD EPYC, Intel Xeon).", "rev-vdW-DF2 single point on a slab, with a search for lower electronic states, 3 runs (84 to 87 atoms): 35 to 595 s each on 16 vCPUs (AMD EPYC, Intel Xeon).", "r²SCAN+rVV10 single point on a slab, with a search for lower electronic states, 2 runs (84 to 87 atoms): 201 to 251 s each on 16 vCPUs (Intel Xeon).", "optB88-vdW single point on a slab, with a search for lower electronic states, 2 runs (84 to 87 atoms): 46 to 63 s each on 16 vCPUs (AMD EPYC, Intel Xeon).", "RPBE single point on a slab, with a search for lower electronic states, 2 runs (84 to 87 atoms): 44 to 101 s each on 16 vCPUs (AMD EPYC, Intel Xeon).", "rev-vdW-DF2 force constants of an adsorbate by finite differences in the DFT code (87 atoms): 206 s on 16 vCPUs (AMD EPYC)."]}